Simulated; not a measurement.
{"material": "amorphous SiO₂/largely crystalline HfO₂ with an oxide layer of 75% Be and 25% Tb", "family": "dipole layers between amorphous silica and largely crystalline hafnia", "design": {"dopant": "Be", "codopant": "Tb", "share": 25}, "added_cations_1e14_per_cm2": {"Be": 5.44, "Tb": 1.81}, "method": "Learned potentials made this structure. NEP89 quenched the two films, and PET-MAD relaxed them, and then, with every mass set to 25 u, melted the middle of the stack at 5000 K, held it at 3200 K for 4.5 ps, cooled it to 1400 K in 9 ps and then to 100 K, and relaxed it. r²SCAN in our DFT code at 500 eV (PAW, Γ point, dipole correction) then relaxed it for up to 12 steps, towards 0.12 eV/Å. Atoms tagged 0 stayed where the potentials put them, and those tagged 2 moved as one body. The undoped stacks' and crystalline oxides' values were calculated beforehand in our DFT code, with the same PAW files. A threshold shift is the vacuum step of a blank, which is the same stack with a layer of HfO₂, less this stack's. The learned potential is poor for open 4f shells, so it melted Y in place of Tb, and only the DFT relaxation tells the two apart. There Tb is trivalent, with its 4f electrons held in the core, so their levels are left out of the gap.", "check_against_measurements": "This method missed its check: for six elements, differences between mean shifts were 0.32 V off, where 0.25 was allowed and predicting no change gives 0.44. That supports a large change's direction, and not its size. The other quantities are unchecked. No measured shift was compared for Be. No measured shift was compared for Tb.", "limits": "There is no silicon channel, gate metal or fixed charge, and the layer was put at the interface by hand. The potentials have no explicit long-range electrostatics. PET-MAD's energies favour large dipoles more than r²SCAN's do, so it probably exaggerates differences between layers. The slab's free faces can set its gap. The melt's height is fixed by an assumed volume for each oxide, which the added thickness mostly repeats.", "note": "This is one small glass. Its step scatters from glass to glass by 0.6 to 1.2 V, depending on the layer, so only the mean of many is a prediction. A state's shares are as our DFT code divides it among the atoms, and another division would give other shares.", "caution": "Some of these results are doubtful; see the notes after them.", "zero_of_the_shifts": "The blank only adds HfO₂ to HfO₂, which should shift nothing, yet its vacuum step lies 0.26 ± 0.05 V from that of the stack with no layer, for an unknown cause. So the zero of these shifts is unsure by about that much, and those from the blank were mostly more negative than the measured ones. This layer's mean shift is negative from the blank and positive from the stack with no layer, so the calculation doesn't show which way it moves a threshold.", "threshold_shift_of_all_cells_V": {"mean": -0.131, "standard_error": 0.073, "cells": 128, "mean_from_the_stack_with_no_layer": 0.133}, "r2SCAN": {"vacuum_step_hafnia_less_silica_eV": -1.231, "slab_gap_eV": 3.956, "highest_filled_state_shares": {"Si": 0.0, "O": 0.93, "Hf": 0.06, "Be": 0.01, "Tb": 0.0}, "lowest_empty_state_shares": {"Si": 0.0, "O": 0.44, "Hf": 0.56, "Be": 0.0, "Tb": 0.0}, "threshold_shift_V": -0.295, "largest_force_left_eV_per_angstrom": 0.118, "dopants": {"Be": {"effective_coordination_number": 3.02, "oxygen_bond_angstrom": 1.567, "share_of_its_oxygens_on_Si": 0.5, "share_of_its_oxygens_on_Hf": 0.56}, "Tb": {"effective_coordination_number": 5.79, "oxygen_bond_angstrom": 2.318, "share_of_its_oxygens_on_Si": 0.45, "share_of_its_oxygens_on_Hf": 0.64}}, "Si_O_Si_bridges": 43, "oxygens_on_one_Si": 10, "O_O_bonds": 0}, "structure_from_the_learned_potentials": {"cell_angstrom": [10.5, 10.5, 28.0], "elements": "Si Si O O Si O Si O Si Si O O O O O O Si O O Si O O Si O O O O O Si O O O O Si O O Si Si O O Si O Si Si O O Si Si O O O O O O Si O O O O O O O Si O O Si O Si Si O O Si O O O Hf Hf O Hf Hf O Hf Hf O O O O O O Hf O O O O O O O O O Hf Hf O O O Hf Hf O O O Hf O O O O Hf O Hf O O Hf Hf O Hf Hf Hf Hf O O O O O Hf O Hf O O O O O Hf O O O Hf O O Be O Tb O Be O O Be Be O O O Be Be Tb", "tags": "10101111000111100010000110110000000110011110001110101001110001100001000111221222111212212211122122212112111212222121112212112121112222112121112211111111111111111", "positions_angstrom": [[0.689, 5.512, 13.811], [3.743, 7.962, 6.252], [9.809, 9.149, 13.407], [6.683, 7.696, 8.148], [8.518, 4.172, 12.833], [1.229, 7.733, 9.635], [5.92, 9.522, 12.096], [2.697, 5.587, 9.292], [7.82, 4.75, 7.306], [2.595, 2.684, 7.582], [5.491, 1.182, 6.419], [1.671, 4.362, 13.068], [3.492, 4.425, 15.018], [4.918, 8.426, 12.622], [5.916, 9.919, 10.53], [7.615, 5.301, 8.824], [2.109, 6.927, 8.562], [10.08, 1.79, 8.418], [6.176, 6.603, 10.612], [6.416, 6.373, 9.032], [4.412, 10.348, 8.381], [3.906, 3.559, 7.901], [4.159, 0.345, 6.844], [7.41, 9.017, 12.448], [5.173, 5.668, 12.986], [9.396, 4.462, 7.142], [5.403, 0.451, 12.995], [4.27, 1.312, 10.787], [6.806, 7.455, 6.536], [1.114, 6.364, 7.43], [6.284, 1.548, 8.915], [2.072, 2.208, 9.018], [2.573, 7.153, 5.4], [4.028, 4.717, 9.022], [5.128, 5.672, 8.369], [9.292, 3.124, 11.884], [10.475, 8.752, 9.444], [6.64, 1.864, 7.35], [7.368, 5.939, 6.28], [1.123, 7.091, 13.598], [9.937, 1.676, 12.072], [7.206, 4.607, 11.96], [8.95, 9.434, 12.118], [9.496, 8.738, 6.608], [3.752, 9.564, 5.952], [1.523, 3.654, 6.908], [4.006, 1.286, 12.404], [0.771, 1.294, 9.409], [4.755, 4.412, 10.529], [0.493, 5.216, 5.212], [9.646, 5.296, 13.27], [6.892, 3.44, 7.073], [2.004, 2.309, 14.878], [9.544, 8.254, 8.169], [1.056, 6.641, 5.838], [9.536, 8.745, 10.758], [0.751, 10.177, 9.221], [0.602, 1.58, 10.975], [3.296, 7.754, 7.817], [2.926, 1.389, 6.691], [8.011, 1.134, 6.952], [8.047, 0.621, 16.809], [2.716, 3.483, 13.971], [10.473, 7.84, 5.655], [5.292, 7.533, 5.92], [9.605, 1.288, 6.924], [10.063, 10.273, 6.542], [5.197, 0.561, 9.638], [0.107, 3.94, 6.204], [7.954, 8.522, 6.066], [10.096, 2.412, 5.816], [5.768, 5.297, 11.53], [8.25, 2.148, 18.882], [0.384, 9.356, 19.096], [1.749, 4.0, 20.97], [8.469, 0.499, 22.352], [6.627, 2.118, 17.493], [4.468, 7.505, 20.777], [3.222, 0.501, 22.362], [5.883, 2.251, 21.252], [8.319, 5.66, 18.762], [1.483, 9.122, 17.238], [3.949, 0.57, 18.712], [9.72, 4.003, 20.766], [2.941, 2.338, 18.874], [9.719, 0.502, 20.77], [4.518, 2.254, 22.728], [5.688, 0.115, 17.885], [4.468, 0.505, 20.774], [0.636, 5.751, 21.252], [2.323, 4.314, 17.387], [6.292, 5.924, 15.4], [5.455, 7.764, 17.497], [9.717, 7.502, 20.767], [1.748, 7.503, 20.972], [8.216, 9.277, 18.742], [9.766, 2.254, 22.726], [7.326, 9.252, 22.776], [7.326, 5.747, 22.781], [5.308, 7.362, 14.294], [5.883, 9.251, 21.254], [2.989, 5.663, 19.308], [1.505, 8.97, 15.127], [2.076, 2.251, 22.788], [9.398, 7.485, 18.538], [9.427, 0.44, 18.6], [3.596, 7.264, 15.0], [2.077, 9.252, 22.787], [0.346, 2.23, 19.1], [3.221, 7.501, 22.364], [6.998, 0.501, 20.96], [4.468, 4.009, 20.776], [1.748, 0.501, 20.974], [3.241, 9.222, 18.934], [0.636, 2.251, 21.256], [5.46, 2.324, 19.14], [6.759, 5.731, 17.407], [5.525, 5.684, 19.065], [9.768, 9.247, 22.726], [8.472, 7.498, 22.353], [9.367, 3.896, 18.563], [7.325, 2.249, 22.775], [6.9, 9.171, 17.044], [3.938, 7.359, 18.73], [0.635, 9.25, 21.255], [1.514, 2.228, 17.378], [6.998, 4.001, 20.962], [5.286, 3.894, 17.063], [2.67, 0.5, 17.138], [10.35, 8.056, 16.971], [6.995, 7.499, 20.968], [3.221, 4.001, 22.363], [9.767, 5.748, 22.723], [8.471, 3.998, 22.351], [2.288, 7.215, 17.544], [0.982, 5.282, 15.366], [4.518, 5.752, 22.738], [7.977, 3.402, 14.16], [2.075, 5.752, 22.783], [4.065, 4.036, 18.707], [0.156, 0.621, 16.951], [6.0, 1.701, 15.446], [4.52, 9.254, 22.733], [5.881, 5.749, 21.26], [2.64, 0.645, 12.897], [10.297, 3.273, 16.84], [2.235, 7.7, 14.623], [7.899, 7.4, 17.029], [5.71, 3.901, 14.755], [4.01, 2.803, 13.108], [0.418, 8.478, 14.101], [7.767, 3.827, 17.047], [6.121, 9.358, 15.121], [1.568, 1.181, 13.857], [5.842, 0.356, 14.692], [8.825, 0.536, 11.813], [0.327, 5.721, 18.955], [0.024, 1.448, 13.585], [1.759, 5.767, 18.279], [2.316, 4.913, 15.966], [9.245, 2.008, 15.467]]}, "structure_after_r2SCAN": {"cell_angstrom": [10.5, 10.5, 28.0], "elements": "Si Si O O Si O Si O Si Si O O O O O O Si O O Si O O Si O O O O O Si O O O O Si O O Si Si O O Si O Si Si O O Si Si O O O O O O Si O O O O O O O Si O O Si O Si Si O O Si O O O Hf Hf O Hf Hf O Hf Hf O O O O O O Hf O O O O O O O O O Hf Hf O O O Hf Hf O O O Hf O O O O Hf O Hf O O Hf Hf O Hf Hf Hf Hf O O O O O Hf O Hf O O O O O Hf O O O Hf O O Be O Tb O Be O O Be Be O O O Be Be Tb", "tags": "10101111000111100010000110110000000110011110001110101001110001100001000111221222111212212211122122212112111212222121112212112121112222112121112211111111111111111", "positions_angstrom": [[0.575, 5.391, 13.584], [3.743, 7.962, 6.252], [9.636, 9.038, 13.375], [6.683, 7.696, 8.148], [8.438, 4.056, 12.648], [1.233, 7.722, 9.641], [5.817, 9.374, 11.976], [2.704, 5.594, 9.291], [7.82, 4.75, 7.306], [2.595, 2.684, 7.582], [5.491, 1.182, 6.419], [1.551, 4.222, 12.859], [3.346, 4.343, 14.82], [4.803, 8.263, 12.442], [5.894, 9.851, 10.444], [7.615, 5.301, 8.824], [2.109, 6.927, 8.562], [10.08, 1.79, 8.418], [6.137, 6.575, 10.603], [6.416, 6.373, 9.032], [4.412, 10.348, 8.381], [3.906, 3.559, 7.901], [4.159, 0.345, 6.844], [7.308, 8.892, 12.34], [5.076, 5.533, 12.875], [9.396, 4.462, 7.142], [5.276, 0.284, 12.878], [4.223, 1.254, 10.713], [6.806, 7.455, 6.536], [1.114, 6.364, 7.43], [6.284, 1.548, 8.915], [2.072, 2.208, 9.018], [2.573, 7.153, 5.4], [4.028, 4.717, 9.022], [5.128, 5.672, 8.369], [9.213, 3.014, 11.696], [10.485, 8.735, 9.432], [6.64, 1.864, 7.35], [7.368, 5.939, 6.28], [1.007, 6.973, 13.371], [9.845, 1.574, 11.959], [7.139, 4.511, 11.795], [8.841, 9.345, 12.049], [9.496, 8.738, 6.608], [3.752, 9.564, 5.952], [1.523, 3.654, 6.908], [3.904, 1.148, 12.304], [0.783, 1.262, 9.374], [4.727, 4.329, 10.475], [0.493, 5.216, 5.212], [9.536, 5.203, 13.048], [6.892, 3.44, 7.073], [1.909, 2.184, 14.716], [9.544, 8.254, 8.169], [1.056, 6.641, 5.838], [9.525, 8.701, 10.723], [0.763, 10.149, 9.158], [0.573, 1.475, 10.939], [3.296, 7.754, 7.817], [2.926, 1.389, 6.691], [8.011, 1.134, 6.952], [7.865, 0.364, 16.612], [2.592, 3.371, 13.798], [10.473, 7.84, 5.655], [5.292, 7.533, 5.92], [9.605, 1.288, 6.924], [10.063, 10.273, 6.542], [5.204, 0.542, 9.611], [0.107, 3.94, 6.204], [7.954, 8.522, 6.066], [10.096, 2.412, 5.816], [5.72, 5.227, 11.444], [8.047, 1.927, 18.627], [0.175, 9.114, 18.82], [1.514, 3.762, 20.69], [8.234, 0.261, 22.071], [6.439, 1.907, 17.277], [4.232, 7.267, 20.496], [2.987, 0.264, 22.081], [5.648, 2.013, 20.971], [8.13, 5.44, 18.527], [1.315, 8.91, 16.984], [3.734, 0.346, 18.435], [9.485, 3.766, 20.485], [2.727, 2.111, 18.598], [9.484, 0.264, 20.489], [4.283, 2.017, 22.447], [5.487, -0.095, 17.634], [4.233, 0.267, 20.493], [0.401, 5.514, 20.971], [2.134, 4.115, 17.134], [6.146, 5.756, 15.215], [5.29, 7.562, 17.294], [9.482, 7.265, 20.486], [1.513, 7.266, 20.691], [8.03, 9.046, 18.522], [9.531, 2.016, 22.445], [7.091, 9.014, 22.495], [7.091, 5.509, 22.5], [5.185, 7.228, 14.149], [5.648, 9.014, 20.973], [2.779, 5.438, 19.07], [1.405, 8.838, 14.899], [1.841, 2.014, 22.506], [9.234, 7.266, 18.249], [9.242, 0.221, 18.337], [3.461, 7.128, 14.808], [1.842, 9.014, 22.506], [0.134, 2.001, 18.823], [2.986, 7.264, 22.083], [6.763, 0.263, 20.68], [4.233, 3.771, 20.496], [1.513, 0.264, 20.693], [3.013, 8.993, 18.63], [0.4, 2.013, 20.975], [5.224, 2.096, 18.874], [6.589, 5.526, 17.194], [5.302, 5.455, 18.797], [9.532, 9.01, 22.446], [8.237, 7.26, 22.072], [9.176, 3.678, 18.293], [7.09, 2.011, 22.494], [6.747, 8.964, 16.854], [3.721, 7.126, 18.456], [0.4, 9.013, 20.974], [1.33, 2.018, 17.091], [6.763, 3.764, 20.681], [5.109, 3.658, 16.815], [2.486, 0.287, 16.848], [10.17, 7.869, 16.667], [6.76, 7.262, 20.687], [2.986, 3.763, 22.082], [9.532, 5.511, 22.442], [8.236, 3.761, 22.07], [2.092, 6.958, 17.258], [0.82, 5.149, 15.14], [4.283, 5.514, 22.457], [7.874, 3.275, 13.946], [1.84, 5.514, 22.502], [3.849, 3.81, 18.439], [-0.025, 0.413, 16.691], [5.938, 1.511, 15.219], [4.285, 9.016, 22.452], [5.646, 5.511, 20.978], [2.534, 0.496, 12.767], [10.117, 3.071, 16.573], [2.142, 7.598, 14.349], [7.732, 7.186, 16.793], [5.589, 3.736, 14.548], [3.902, 2.667, 12.986], [0.275, 8.316, 13.96], [7.591, 3.608, 16.792], [5.974, 9.168, 14.925], [1.46, 1.035, 13.724], [5.722, 0.166, 14.508], [8.713, 0.446, 11.73], [0.136, 5.49, 18.676], [-0.083, 1.332, 13.467], [1.576, 5.532, 18.026], [2.151, 4.794, 15.751], [9.001, 1.799, 15.252]]}, "notes_on_the_results": {"known_limit": "Where our DFT code holds a lanthanide's 4f shell in the core, it uses pslibrary's PAW files with an added f projector. That projector was set by agreement with VASP, so a repeat in VASP isn't wholly independent. "}, "run_times": ["melt and quench of 2 cells with the learned potential PET-MAD, 64 runs (161 atoms): 2,638 to 6,477 s each on 4 vCPUs (AMD EPYC, Intel Xeon).", "r²SCAN relaxation in our DFT code, 128 runs (161 atoms): 132 to 972 s each on 16 vCPUs (AMD EPYC, Intel Xeon).", "HSE06 single point in our DFT code, 4 runs (161 atoms): 801 to 875 s each on 16 vCPUs (AMD EPYC, Intel Xeon)."]}